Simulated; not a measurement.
{"formula": "Tl4SnTe3", "space_group": "I4/mcm", "property": "Mössbauer parameters", "of": {"nucleus": "119Sn"}, "method": {"name": "r²SCAN+rVV10", "program": "dft", "known_error": "In our tests its isomer shifts missed 27 measured ones by 0.12 mm/s on average, and its splittings were typically a quarter off, and too large for tin(II)."}, "notes": ["The parameters are for atoms at rest. Velocities are for the γ ray of 23.87 keV. The splitting has the sign of eQVzz, for the excited level's tabulated quadrupole moment Q of −132 mb (Stone, IAEA, INDC(NDS)-0833, 2021).", "The isomer shift is against CaSnO₃ or SnO₂, from the density at the nucleus by a straight line that is fitted to the measured shifts of 27 sites. How well it ranks similar crystals hasn't been tested.", "Spin–orbit coupling is left out, which can move the gradients at and beside Tl, Sn and Te. In our tests it moved some heavy elements' by next to nothing, and Bi's in Bi₂Se₃ by over half.", "The remaining notes are on the crystal's structure and ground state.", "The ground state's two gaps alone don't show whether spin–orbit coupling has inverted the bands.", "With spin–orbit coupling a gap in r²SCAN+rVV10 is usually too narrow, unless the bands are inverted, so it needn't be nearer the real one than the gap without."], "caution": "The crystal's structure or ground state is in some doubt; see the notes after the results.", "structure": {"cell": {"a": 8.823, "c": 13.042}, "sites": [["Tl", "16l", 0.1456, 0.6456, 0.1608], ["Sn", "4c", 0, 0, 0], ["Te", "4a", 0, 0, 0.25], ["Te", "8h", 0.3341, 0.8341, 0]], "relaxed_in": "r²SCAN+rVV10", "starting_structure": "a calculated one from the Materials Project"}, "values": {"sites": {"Sn": {"isomer_shift_mm_per_s": 3.59, "quadrupole_splitting_mm_per_s": 0.21, "Vzz_1e21_V_per_m2": -2.5, "asymmetry": 0, "Vzz_axis": "along c (towards a neighbouring Te)"}}}, "ground_state": {"method": "r²SCAN+rVV10", "program": "dft", "energy_above_hull_meV_per_atom": 5, "magnetic_order": "none"}, "notes_on_the_results": {"notes": ["By Löwdin's projections, Sn's valence shell holds 1.88 s and 1.81 p electrons, of which the p orbital along the axis of Vzz holds 0.63 electrons, and the two across it 0.59 each on average. These counts move charge from anions to cations, so they compare only between sites with like neighbours, and to about 0.03 electron. In our tests an imbalance of under 0.2 electron followed the gradient poorly. In a few test crystals an s electron was worth about +3.6 mm/s of shift, and a p electron −0.4.", "The remaining notes are on the crystal's structure and ground state.", "The crystal lies 5 meV per atom above another structure of this formula, one from our own calculations in space group Cc.", "In r²SCAN+rVV10, a gap as narrow as this crystal's is often half the real one, or less."]}, "run_times": {"this_property": ["r²SCAN+rVV10 single point with electric field gradients (16 atoms, 75 k-points): 23 s on 4 vCPUs (AMD EPYC).", "r²SCAN+rVV10 single point (16 atoms, 75 k-points): 38 s on 4 vCPUs (AMD EPYC).", "Together these used 4.1 vCPU-minutes."]}}